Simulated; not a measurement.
{"formula": "Cr2GaC", "space_group": "P6_3/mmc", "property": "surface energy and work function", "of": {"face": "(1 0 -1 0)", "termination": "Ga (out of Cr2Ga), with 2 Cr (out of Cr2Ga) at 0.86 Å and 2 C at 1.71 Å beneath it as cut"}, "method": {"name": "r²SCAN on a slab", "program": "dft", "known_error": "In our r²SCAN tests on four faces of Fe and Ni, work functions were 0.25 to 1.0 eV too low, and Fe's mean surface energy matched measurement; other magnets' are untested."}, "notes": ["The slab was started in the crystal's magnetic order, and no other was tried at the face.", "The surface stress is rough: in our test on one face of a metal, it went from 0.8 to 1.9 N/m with the mesh and the thickness.", "The moments are sizes, for each element's outermost atoms, however deep those lie. Each is within a sphere whose radius is about 0.4 of its atom's shortest bond, so a change in that bond at the face changes the value by that alone.", "The cut isn't flat, but goes round some atoms.", "The cut breaks 32.5 Cr–Cr (2.69 to 2.96 Å), 10.8 Cr–C (2.00 Å), 10.8 Cr–Ga (2.69 Å) and 10.8 Ga–Ga (2.96 Å) bonds per nm², for the two new faces together.", "The slab is bare and stoichiometric. A learned potential (PET-OMat) chose its cut and starting positions, from which r²SCAN relaxed it. A reconstruction may have been missed, and no other thickness was tried.", "The remaining notes are on the crystal's structure and ground state.", "r²SCAN can give a metal moments that are too large, or that the real one lacks, and can choose the wrong order."], "structure": {"cell": {"a": 2.963, "c": 12.474}, "sites": [["Cr", "4f", "1/3", "2/3", 0.5834], ["Ga", "2c", "1/3", "2/3", 0.25], ["C", "2a", 0, 0, 0]], "relaxed_in": "r²SCAN", "starting_structure": "a calculated one from the Materials Project", "slab": {"atoms": 40, "thickness_A": 12.8, "surface_cell": {"a": 2.96, "b": 12.47, "gamma": 90.0}}}, "values": {"surface_energy_J_per_m2": 1.87, "work_function_eV": 4.5, "tensile_surface_stress_averaged_over_directions_N_per_m": 1.7, "outer_atoms_move_out_from_slab_middle_A": {"Ga": -0.2}, "moment_within_spheres_of_topmost_atoms_μB": {"Cr": 2.29}, "their_moment_within_spheres_in_the_crystal_μB": {"Cr": 1.84}}, "ground_state": {"method": "r²SCAN", "program": "dft", "energy_above_hull_meV_per_atom": 0, "magnetic_order": "antiferromagnetic"}, "run_times": {"this_property": ["The learned potential PET-OMat, first guess at the structure, which DFT may not use (8 atoms): 8 s on 4 vCPUs (Intel Xeon).", "The learned potential PET-OMat, screening and relaxations of candidate slabs, 3 runs (at most 96 atoms): from 22 s (1 face) to 2.3 min (13 faces) on 16 vCPUs (Intel Xeon), summing to 3.6 min.", "r²SCAN relaxation in a fixed cell, 3 runs (spin-polarised, cell with vacuum): from 27 s (8 atoms, 169 k-points, 4 steps) to 15 min (40 atoms, 39 k-points, 5 steps) on 16 vCPUs, summing to 29 min.", "r²SCAN single point, 5 runs (spin-polarised): from 49 s (8 atoms, 2,166 k-points) to 30 min (40 atoms, 95 k-points, cell with vacuum) on 16 vCPUs (AMD EPYC), summing to 48 min.", "r²SCAN single point (8 atoms, 361 k-points, spin-polarised, cell with vacuum): 90 s on 4 vCPUs (Intel Xeon).", "Together these used 22 vCPU-hours.", "These runs were for 3 cuts of its faces together."]}}